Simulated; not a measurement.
{"step": "CHOH* → COH* + H*", "face": "CoSi(100)", "about": "Part of a network of reactions for the thermal atomic layer deposition of CoSi on itself. The slab was cut from the crystal at rev-vdW-DF2's lattice (a = 4.419 Å), and is 7.5 Å thick, with its lowest 50% of atoms held and Co and Si outermost. In rev-vdW-DF2 it had the lowest surface energy, by only 1 to 3%, of 29 endings of 6 low-index faces that aren't polar, each in its smallest cell, at chemical potentials midway between those of the film's equilibria with its two neighbouring solids. In rev-vdW-DF2's tests of this slab with Cl, CO and an adatom, a finer k-mesh than the energies' moved an energy of adsorption by up to 0.008 eV (0.5%), a wider cell (where the site was the same) by 0.005 eV (0.3%), and more held layers by 0.01 eV (0.7%), where the percentages are of those energies' mean size. The clean slab has no moment in rev-vdW-DF2, but r²SCAN+rVV10 has a magnetic state that is 20 meV an atom lower, which isn't used.", "method": "Plane-wave PAW DFT in our DFT code. rev-vdW-DF2 made the structures and vibrations, from starts that learned potentials proposed, and r²SCAN+rVV10, optB88-vdW and RPBE are single points on those structures. optB88-vdW is close kin to rev-vdW-DF2, so their agreement shows little, and RPBE has no dispersion, so it binds large fragments too weakly. A star marks what is adsorbed. Each fragment is alone in its cell on a clean face, where a film that grows is crowded and rough. Energies are electronic, with no zero-point energy unless they say so. The slab is Co48Si48, with its lowest 48 atoms held, in a cell of 1.17 nm² by 22.5 Å, with a dipole correction. Its k-mesh is 2×2 shifted for structures and 3×3 for energies, which are extrapolated from a Gaussian smearing of 0.2 eV. Each energy had a search for lower electronic states. rev-vdW-DF2's also tested for a magnet, and the other methods have spin only where it found one. Wavenumbers are with the slab held still, so by the reduced mass the stretch of a bond to one of its atoms is too low, by up to about half where that atom is much the lighter. Reactants and products are each at their lowest found, and apart, from runs that aren't among those timed here. Atoms count as bonded within 1.22 times the sum of their covalent radii plus 0.1 Å, and hollows of different stacking aren't told apart.", "search": "The learned potential PET-MAD began 18 scans and 40 guesses with the bonds half made, and refined the lowest, which it also tried at 24 other places. Another learned potential climbed from 32 copies of the lowest tops. DFT tried 4 of the lowest paths, and a lower one may exist. Moves between sites and conformers are taken to be faster than the step. One calculator jumped between all these structures, which is the likely cause of any warning on its trajectory's energy.", "known_errors": ["Against 15 barriers of small molecules on Ru, Rh, Ir and NiAl, derived from measurements (three are those of functionals that match molecular beams, one of them RPBE), the mean absolute error was 0.41 eV (46% of the mean size) in rev-vdW-DF2, 0.50 (55%) in r²SCAN+rVV10, 0.35 (39%) in optB88-vdW and 0.16 (18%) in RPBE. On average rev-vdW-DF2 put the 7 from the gas 0.56 eV (77%) too low, the 5 splittings on the surface 0.29 eV (31%) too low and the 3 recombinations 0.28 eV (22%) too high. In rev-vdW-DF2, 29 differences between them of over 0.2 eV (0.87 on average) were 58% off, and 86% had the right sign. So rev-vdW-DF2 missed our pass mark (0.2 eV and 25%, with differences under 50% off and 85% right in sign). RPBE met it. Trends between faces are barely tested. No measured case had a halogen, a precursor or a large ligand, or was on Mo or a silicide.", "A random 162 steps were searched again on PET-MAD alone, about three times as hard and from another seed. In rev-vdW-DF2 its top was over 0.1 eV lower (about 14% of a typical barrier) in 24, and that much higher in 11. Only 10 of the lower ones were converged saddles that lead to the products, and those were at most 0.5 eV lower.", "As a test of the program alone, VASP made r²SCAN+rVV10 single points on the same structures for 1099 steps of smaller fragments without spin. Its barriers differed from our DFT code's by a mean 0.004 eV (0.6% of their mean size), and by at most 0.03."], "outcome": "The top is a saddle that was converged on DFT's forces, with a negative curvature along its mode. DFT relaxations from its two sides gave the structures before and after it. Those could stop at 0.05 eV/Å, so either may be a shelf and no true minimum.", "top_above_the_reactants_eV": {"rev-vdW-DF2": 0.73, "r²SCAN+rVV10": 0.76, "optB88-vdW": 0.77, "RPBE": 0.77, "range": "0.04 eV, 5% of their mean size (0.04 eV without RPBE)"}, "reaction_energy_eV": {"rev-vdW-DF2": 0.52, "r²SCAN+rVV10": 0.59, "optB88-vdW": 0.52, "RPBE": 0.48, "range": "0.11 eV, 21% of their mean size (0.07 eV without RPBE)", "signs": "agree"}, "rates": {"about": "By transition-state theory, at kT/h over the highest in free energy of the top and the two sides, with no tunnelling, diffusion or count of equivalent paths. Where two fragments meet, a constant is per site, and is to be multiplied by both coverages. The adsorbate's atoms vibrate harmonically on a rigid slab, with imaginary modes and those under 50 cm⁻¹ raised to that, which understates the entropy of what is loosely bound.", "°C": [200, 300, 400], "forward": {"rev-vdW-DF2_zero_point_change_to_the_top_eV": -0.12, "rev-vdW-DF2_prefactor_over_the_top_at_300_°C_per_s": "8.0e+12", "log10_rate_constant_per_s": {"rev-vdW-DF2": [6.4, 7.6, 8.4], "r²SCAN+rVV10": [6.1, 7.3, 8.2], "optB88-vdW": [6.0, 7.3, 8.1], "RPBE": [5.9, 7.2, 8.1], "range": [0.5, 0.4, 0.3], "range_without_RPBE": [0.4, 0.3, 0.3]}}, "backward": {"rev-vdW-DF2_zero_point_change_to_the_top_eV": -0.01, "rev-vdW-DF2_prefactor_over_the_top_at_300_°C_per_s": "4.7e+12", "log10_rate_constant_per_s": {"rev-vdW-DF2": [10.5, 10.9, 11.2], "r²SCAN+rVV10": [11.0, 11.3, 11.5], "optB88-vdW": [10.1, 10.6, 10.9], "RPBE": [9.6, 10.2, 10.6], "range": [1.4, 1.1, 0.9], "range_without_RPBE": [0.9, 0.7, 0.6]}}}, "in_rev-vdW-DF2": {"apart": {"CHOH*": "C to 1 Co and 1 Si", "COH*": "C to 1 Co and 1 Si", "H*": "H to 1 Co and 1 Si"}, "along_the_path": {"before": {"eV_against_the_top_on_the_structures_mesh": -0.38, "parting_C1–H2_Å": 1.11, "bonded": "C to 1 Co and 1 Si"}, "top": {"eV_against_the_top_on_the_structures_mesh": 0.0, "parting_C1–H2_Å": 1.53, "bonded": "C to 1 Co and 1 Si; H to 1 Co"}, "after": {"eV_against_the_top_on_the_structures_mesh": -0.16, "parting_C1–H2_Å": 2.18, "bonded": "C to 1 Co and 2 Si; H to 1 Co"}}, "at_the_top": {"bonds_to_the_slab_Å": {"C1–Co(s)": [1.82], "C1–Si(s)": [1.88], "H2–Co(s)": [1.53]}, "own_bonds_Å": {"C1–O3": 1.33, "O3–H4": 0.98}, "bader_charge_e": -0.78, "bader_charges_e": {"C1": -0.2, "H2": -0.07, "O3": -1.07, "H4": 0.56}, "work_function_eV": {"clean": 4.79, "with_it": 4.52}, "d_band_centre_of_the_bonded_atoms_when_clean_eV": -1.05, "largest_move_of_a_slab_atom_Å": 0.25, "wavenumbers_cm-1": "603i 96 195 383 442 552 584 673 1188 1289 1873 3486", "structure_Å": "C1 0.00 0.00 1.24; H2 1.46 0.39 1.49; O3 -0.38 -0.54 2.39; H4 0.28 -1.21 2.68; Si(s) -1.01 1.12 0.11; Co(s) 1.38 -0.14 0.05"}}, "run_times": ["a search for a fragment's poses with the learned potential PET-MAD (100 atoms): 325 s on 16 vCPUs (AMD EPYC).", "a search for a step's saddles with the learned potential PET-MAD (100 atoms): 1,354 s on 16 vCPUs (AMD EPYC).", "rev-vdW-DF2 search for a saddle and its ends in our DFT code, with the learned potential PET-MAD choosing the steps, 2 runs (100 atoms): 432 to 969 s each on 16 vCPUs (AMD EPYC).", "rev-vdW-DF2 relaxation of a slab in our DFT code (96 atoms): 26 s on 16 vCPUs (AMD EPYC).", "rev-vdW-DF2 single point on a slab in our DFT code, with a search for lower electronic states, 3 runs (96 to 100 atoms): 20 to 620 s each on 16 vCPUs (AMD EPYC).", "r²SCAN+rVV10 single point on a slab in our DFT code, with a search for lower electronic states, 2 runs (96 to 100 atoms): 140 to 224 s each on 16 vCPUs (AMD EPYC).", "optB88-vdW single point on a slab in our DFT code, with a search for lower electronic states, 2 runs (96 to 100 atoms): 38 to 63 s each on 16 vCPUs (AMD EPYC).", "RPBE single point on a slab in our DFT code, with a search for lower electronic states, 2 runs (96 to 100 atoms): 33 to 54 s each on 16 vCPUs (AMD EPYC).", "searches for saddles and their ends with a learned potential, and not DFT (100 atoms): 23 s on one shared H100.", "rev-vdW-DF2 force constants of an adsorbate by finite differences in our DFT code (100 atoms): 483 s on 16 vCPUs (AMD EPYC)."]}